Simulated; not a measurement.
{"formula": "NaCu2HgCl6", "space_group": "C2/c", "property": "orbital make-up of the electronic states", "method": {"name": "r²SCAN+U+rVV10 (U = 3 eV on Cu), with Löwdin's projections of the states", "program": "our DFT code", "known_error": "In our tests on eleven compounds of Cr to Ni, VASP's U, which acts on other orbitals than our DFT code's, gave the d states 1 to 9 points more of the valence edge, in one made the lowest empty state another band's, and moved the d states' centre up by up to 0.4 eV and the anion's p down by up to 0.6 in the five where those were compared, while another choice of orbitals often changes a share by 10 to 60% of itself."}, "notes": ["Our DFT code projects the states on free atoms' orbitals, made orthogonal by Löwdin's method, and our own script averages over energy, so counts and shares are approximate.", "A shell's centre is the mean energy of the middle 80% of its filled states, over all its element's atoms, and its marks are the means around their 10% and 90% points. Its count includes its share of the bonds, so a formally empty shell has one too.", "Energies are from the Fermi level, and states are counted down to −12 eV, or −17 for Hg 5d and Cl 3p. A shell may have gaps between its marks, so its centre is a mean and needn't be a level. Weight in a distant band can pull a mark far out, and the centre too.", "The U lowers the filled states of the shell that it acts on and raises the empty ones, so these figures depend on its size.", "Densities of states are of both spins, and are converged to about 5%, except beside narrow peaks and in dips. Those at the Fermi level are averaged over about 0.1 eV, so beside a steep edge they take in its tail.", "The rest of the states lies in shells that aren't named, such as most elements' outer s, or in no orbital, as between the atoms. Most metals' empty p shells aren't projected on, so their neighbours' counts and shares take in part of that weight.", "These states are calculated without spin–orbit coupling, which would split Hg 5d.", "The remaining notes are on the crystal's structure and ground state.", "r²SCAN+U+rVV10 can choose the wrong magnetic order, or give one to a crystal that really has none."], "caution": "The crystal's structure or ground state is in some doubt; see the notes after the results.", "structure": {"cell": {"a": 12.4, "b": 11.756, "c": 6.621, "beta": 102.19}, "sites": [["Na", "4e", 0, 0.0941, 0.25], ["Cu", "8f", 0.1913, 0.4265, 0.2735], ["Hg", "4e", 0, 0.7344, 0.25], ["Cl", "8f", 0.1213, 0.2608, 0.0933], ["Cl", "8f", 0.1232, 0.0833, 0.6355], ["Cl", "8f", 0.1363, 0.4184, 0.5759]], "relaxed_in": "r²SCAN+U+rVV10 (U = 3 eV on Cu)", "starting_structure": "a calculated one from the Alexandria database"}, "values": {"filled_shells": {"Cu 3d": {"electrons_per_atom": 9.6, "centre_eV": -2.5, "lower_mark_eV": -4.2, "upper_mark_eV": -0.8}, "Hg 5d": {"electrons_per_atom": 9.9, "centre_eV": -6.17, "lower_mark_eV": -6.8, "upper_mark_eV": -4.3}, "Cl 3p": {"electrons_per_atom": 5.6, "centre_eV": -2.77, "lower_mark_eV": -4.8, "upper_mark_eV": -1.0}}, "states_at_the_fermi_level_per_eV_per_atom": 0.23, "mean_states_per_eV_per_atom_in_ranges_from_the_fermi_level": {"−1.5 to 0 eV": 0.82, "−0.3 to 0 eV": 0.3, "0 to 0.3 eV": 0.24, "0 to 1.5 eV": 0.067}, "shares_at_the_fermi_level_percent": {"Cu 3d": 62, "Cl 3p": 35, "Hg 5d": 1, "the rest": 2}, "states_at_the_fermi_level_per_eV_per_atom_of_its_element": {"Cu 3d": 0.7, "Hg 5d": 0.022, "Cl 3p": 0.13}}, "ground_state": {"method": "r²SCAN+U+rVV10", "program": "our DFT code", "energy_above_hull_meV_per_atom": 50, "magnetic_order": "ferromagnetic", "kind_of_order_is_decided_in_this_method": false}, "notes_on_the_results": {"notes": ["Within 1.5 eV of the Fermi level the density of states, per eV and atom and averaged over about 0.1 eV, is highest (1.29) at −1.00 eV. Within 1.5 eV of the Fermi level it is lowest (0.000) at +1.30 eV.", "The remaining notes are on the crystal's structure and ground state.", "Started from a learned potential's guess instead, DFT relaxes the crystal into another form, with space group P-1 and 23.23 Å³ per atom, which is 6 meV per atom lower, and which the energy above the hull doesn't count.", "The magnetic order is undecided, since the lowest states are too close to rank with confidence.", "The electrons with a U may settle in several states, and this is the lowest that a search found in this cell.", "The crystal comes out as a metal with its U, which suits insulators: a U favours moments, and an order of charges or orbitals that would open a gap can be missed."]}, "run_times": {"this_property": ["Our DFT code, r²SCAN+U+rVV10 single point with density of states (20 atoms, 150 k-points, 640-point k-mesh for the density of states, spin-polarised): 5.2 min on 16 vCPUs (Intel Xeon)."]}}